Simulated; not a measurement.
{"formula": "Zr3Zn3C", "space_group": "Fd-3m", "property": "phonon spectrum", "method": {"name": "harmonic phonons by finite displacements in r²SCAN", "program": "The DFT code for the forces and phonopy 4.13 for the interpolation, with our own scripts for the force constants and sums", "known_error": "In our tests on crystals that r²SCAN makes metals without moments, the entropy at 298 K was typically 2% from the measured one and at worst 13% too low (13 crystals), the highest optical frequency at Γ, without any longitudinal shift, typically 4% and at worst 14% (14), and the zone's boundary wasn't tested."}, "notes": ["The force constants are from frozen waves at 3 distinct wavevectors, on a superlattice that is at least 17 Å across.", "The electrons are smeared by 0.15 eV, which weakens any anomaly that comes from the Fermi surface.", "The sums over the modes are given whether or not the crystal survives to each temperature, and leave out anharmonicity, thermal expansion and the electrons' part.", "The k-points can move a metal's low modes far: in our tests a denser mesh raised one by half in one metal, and made a large imaginary one real in another.", "An instability that the Fermi surface causes between the calculated wavevectors could be missed, as could a weak one to a uniform strain.", "The Debye temperature is that of a Debye spectrum with the same mean frequency, and can lie far from the usual one, which rests on the sound waves.", "The dispersion's lines are in the reciprocal axes of the conventional cell, and run from Γ up to the wave that doubles the primitive cell. A point with * is interpolated, which is least sure for the lowest branches, and can make a real mode imaginary."], "values": {"has_imaginary_modes": false, "highest_frequency_cm-1": 563, "optical_frequencies_at_gamma_cm-1": [99, 99, 113, 113, 113, 118, 118, 120, 120, 120, 123, 123, 127, 127, 127, 130, 130, 130, 135, 135, 135, 146, 146, 146, 149, 149, 149, 150, 154, 154, 154, 159, 159, 159, 159, 159, 159, 159, 159, 168, 168, 168, 172, 172, 172, 174, 174, 179, 179, 179, 185, 185, 185, 185, 185, 185, 185, 188, 188, 204, 204, 204, 210, 212, 212, 212, 247, 247, 247, 473, 473, 473, 479, 479, 479, 550, 561, 561, 561, 563, 563], "frequencies_at_zone_boundary_cm-1": {"L": [71, 71, 76, 76, 102, 102, 110, 110, 114, 115, 116, 116, 117, 120, 120, 121, 124, 124, 124, 124, 131, 131, 137, 137, 143, 145, 145, 148, 149, 149, 150, 152, 152, 154, 154, 157, 157, 158, 159, 159, 163, 163, 165, 167, 167, 168, 168, 170, 170, 174, 174, 175, 182, 186, 186, 186, 186, 188, 188, 188, 189, 199, 199, 205, 205, 211, 213, 213, 213, 236, 244, 244, 471, 471, 483, 497, 518, 519, 519, 531, 531, 555, 559, 559], "X": [80, 80, 82, 82, 97, 97, 107, 107, 110, 110, 114, 114, 116, 116, 119, 119, 131, 131, 136, 136, 136, 136, 138, 138, 142, 142, 147, 147, 148, 148, 148, 148, 150, 150, 155, 155, 155, 155, 158, 158, 159, 159, 163, 163, 166, 166, 169, 169, 178, 178, 178, 178, 184, 184, 187, 187, 190, 190, 190, 190, 197, 197, 205, 205, 206, 206, 211, 211, 213, 213, 250, 250, 474, 474, 506, 506, 506, 506, 530, 530, 532, 532, 560, 560]}, "dispersion_cm-1": {"(ζ, 0, 0)": {"ζ = 0": [0, 0, 0, 99, 99, 113, 113, 113, 118, 118, 120, 120, 120, 123, 123, 127, 127, 127, 130, 130, 130, 135, 135, 135, 146, 146, 146, 149, 149, 149, 150, 154, 154, 154, 159, 159, 159, 159, 159, 159, 159, 159, 168, 168, 168, 172, 172, 172, 174, 174, 179, 179, 179, 185, 185, 185, 185, 185, 185, 185, 188, 188, 204, 204, 204, 210, 212, 212, 212, 247, 247, 247, 473, 473, 473, 479, 479, 479, 550, 561, 561, 561, 563, 563], "ζ = 1/2*": [46, 46, 76, 97, 99, 106, 107, 107, 113, 113, 114, 115, 116, 118, 118, 122, 122, 129, 131, 132, 135, 135, 137, 137, 143, 143, 148, 149, 150, 151, 151, 151, 154, 154, 155, 157, 158, 158, 158, 161, 161, 164, 164, 167, 167, 169, 170, 170, 175, 177, 177, 177, 178, 179, 183, 183, 184, 189, 190, 191, 193, 193, 196, 205, 205, 211, 212, 213, 213, 234, 248, 248, 474, 474, 481, 489, 489, 498, 537, 548, 548, 555, 560, 561], "ζ = 1": [80, 80, 82, 82, 97, 97, 107, 107, 110, 110, 114, 114, 116, 116, 119, 119, 131, 131, 136, 136, 136, 136, 138, 138, 142, 142, 147, 147, 148, 148, 148, 148, 150, 150, 155, 155, 155, 155, 158, 158, 159, 159, 163, 163, 166, 166, 169, 169, 178, 178, 178, 178, 184, 184, 187, 187, 190, 190, 190, 190, 197, 197, 205, 205, 206, 206, 211, 211, 213, 213, 250, 250, 474, 474, 506, 506, 506, 506, 530, 530, 532, 532, 560, 560]}, "(ζ, ζ, 0)": {"ζ = 0": [0, 0, 0, 99, 99, 113, 113, 113, 118, 118, 120, 120, 120, 123, 123, 127, 127, 127, 130, 130, 130, 135, 135, 135, 146, 146, 146, 149, 149, 149, 150, 154, 154, 154, 159, 159, 159, 159, 159, 159, 159, 159, 168, 168, 168, 172, 172, 172, 174, 174, 179, 179, 179, 185, 185, 185, 185, 185, 185, 185, 188, 188, 204, 204, 204, 210, 212, 212, 212, 247, 247, 247, 473, 473, 473, 479, 479, 479, 550, 561, 561, 561, 563, 563], "ζ = 1/2*": [61, 63, 93, 95, 95, 98, 101, 106, 110, 113, 113, 116, 116, 117, 123, 124, 125, 125, 125, 133, 134, 137, 137, 138, 144, 145, 145, 147, 147, 148, 150, 152, 153, 154, 155, 157, 157, 157, 158, 158, 162, 163, 164, 165, 167, 169, 169, 169, 172, 174, 174, 176, 182, 183, 186, 186, 187, 187, 191, 191, 192, 197, 199, 203, 205, 211, 212, 213, 213, 230, 244, 250, 472, 478, 486, 492, 496, 518, 519, 541, 547, 550, 555, 559], "ζ = 1": [80, 80, 82, 82, 97, 97, 107, 107, 110, 110, 114, 114, 116, 116, 119, 119, 131, 131, 136, 136, 136, 136, 138, 138, 142, 142, 147, 147, 148, 148, 148, 148, 150, 150, 155, 155, 155, 155, 158, 158, 159, 159, 163, 163, 166, 166, 169, 169, 178, 178, 178, 178, 184, 184, 187, 187, 190, 190, 190, 190, 197, 197, 205, 205, 206, 206, 211, 211, 213, 213, 250, 250, 474, 474, 506, 506, 506, 506, 530, 530, 532, 532, 560, 560]}, "(ζ, ζ, ζ)": {"ζ = 0": [0, 0, 0, 99, 99, 113, 113, 113, 118, 118, 120, 120, 120, 123, 123, 127, 127, 127, 130, 130, 130, 135, 135, 135, 146, 146, 146, 149, 149, 149, 150, 154, 154, 154, 159, 159, 159, 159, 159, 159, 159, 159, 168, 168, 168, 172, 172, 172, 174, 174, 179, 179, 179, 185, 185, 185, 185, 185, 185, 185, 188, 188, 204, 204, 204, 210, 212, 212, 212, 247, 247, 247, 473, 473, 473, 479, 479, 479, 550, 561, 561, 561, 563, 563], "ζ = 1/4*": [39, 39, 68, 96, 96, 107, 107, 113, 114, 114, 115, 115, 120, 121, 121, 122, 125, 127, 127, 131, 131, 135, 135, 136, 145, 145, 146, 148, 150, 150, 150, 153, 153, 155, 158, 158, 158, 158, 158, 159, 164, 164, 168, 168, 168, 168, 170, 170, 173, 175, 175, 178, 178, 181, 183, 183, 183, 188, 188, 188, 194, 194, 198, 204, 204, 211, 213, 213, 213, 242, 246, 246, 472, 472, 481, 481, 493, 493, 539, 551, 551, 557, 561, 561], "ζ = 1/2": [71, 71, 76, 76, 102, 102, 110, 110, 114, 115, 116, 116, 117, 120, 120, 121, 124, 124, 124, 124, 131, 131, 137, 137, 143, 145, 145, 148, 149, 149, 150, 152, 152, 154, 154, 157, 157, 158, 159, 159, 163, 163, 165, 167, 167, 168, 168, 170, 170, 174, 174, 175, 182, 186, 186, 186, 186, 188, 188, 188, 189, 199, 199, 205, 205, 211, 213, 213, 213, 236, 244, 244, 471, 471, 483, 497, 518, 519, 519, 531, 531, 555, 559, 559]}}, "density_of_states": {"bin_width_cm-1": 40, "percent_of_modes": [0, 2, 14, 31, 27, 9, 2, 0, 0, 0, 0, 3, 5, 7, 0]}, "mean_frequency_cm-1": 207, "mean_frequency_by_element_cm-1": {"Zr": 165, "Zn": 151, "C": 504}, "debye_temperature_of_the_mean_frequency_K": 398, "widest_gap_cm-1": 221, "branch_groups": [{"branches": 72, "range_cm-1": [0, 250], "kinetic_energy_percent": {"Zn": 50, "Zr": 49}}, {"branches": 12, "range_cm-1": [471, 563], "kinetic_energy_percent": {"C": 96}}], "zero_point_energy_meV_per_atom": 38.6, "vibrational_free_energy_meV_per_atom": {"50 K": 38, "100 K": 36, "200 K": 19, "298 K": -7, "600 K": -129, "1000 K": -349}, "vibrational_entropy_J_per_K_mol_atoms": {"50 K": 2.1, "100 K": 9.0, "200 K": 21.3, "298 K": 29.9, "600 K": 46.4, "1000 K": 58.9}, "isochoric_heat_capacity_J_per_K_mol_atoms": {"50 K": 5.7, "100 K": 14.4, "200 K": 20.4, "298 K": 22.5, "600 K": 24.3, "1000 K": 24.7}, "isochoric_specific_heat_at_298_K_J_per_g_K": 0.327, "mean_on_site_force_constant_N_per_m": {"Zr": 164, "Zn": 93, "C": 184}, "rms_displacement_along_one_axis_at_298_K_Å": {"Zr": 0.066, "Zn": 0.08, "C": 0.07}, "rms_displacement_along_one_axis_at_0_K_Å": {"Zr": 0.035, "Zn": 0.043, "C": 0.055}}, "structure": {"origin_choice": 2, "cell": {"a": 12.182}, "sites": [["Zr", "48f", 0.4342, 0.125, 0.125], ["Zn", "16c", 0, 0, 0], ["Zn", "32e", 0.2047, 0.2047, 0.2047], ["C", "16d", 0.5, 0.5, 0.5]], "relaxed_in": "r²SCAN", "starting_structure": "a calculated one from the Materials Project"}, "ground_state": {"method": "r²SCAN", "program": "dft", "energy_above_hull_meV_per_atom": 0, "magnetic_order": "none"}, "notes_on_the_results": {"notes": ["The zone's boundary is listed only where a wave doubles the cell. The softest mode there has 57% of its kinetic energy on Zn and 42% on Zr, and moves the atoms mostly across the wavevector. Zn moves furthest."]}, "run_times": {"this_property": ["r²SCAN single point (28 atoms, 128 k-points): 31 s on 4 vCPUs (Intel Xeon).", "r²SCAN single point, 25 runs: from 33 s (28 atoms, 128 k-points) to 3.8 min (56 atoms, 64 k-points) on 16 vCPUs, summing to 53 min.", "phonopy, phonon spectrum and thermal properties from given force constants (28 atoms): 2 s on 4 vCPUs (AMD EPYC).", "phonopy, phonon density of states from given force constants (28 atoms): 2 s on 4 vCPUs (AMD EPYC).", "phonopy, phonon dispersion from given force constants (28 atoms): 2 s on 4 vCPUs (AMD EPYC).", "Together these used 14 vCPU-hours."]}}